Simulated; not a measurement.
{"material": "Ni(111) on MgWO₄(−111) (wolframite structure)", "family": "metal films on oxides and halides", "design": {"metal": "Ni(111)", "substrate": "MgWO4(-111)"}, "interface": "Ni(111) on MgWO₄(−111) (wolframite structure)", "metal_structure": "fcc", "model": "A clean film on a clean face, at 0 K. It is strained to a common cell with at least six of its atoms to a layer, and never to a smaller one or a multiple of that, even where the two lattices match, so it usually meets the face at many different sites. The work of adhesion is the work to part them, or twice the metal's surface energy if that is less. The contact angle follows from it by the Young–Dupré equation.", "method": "r²SCAN+rVV10 with PAW at 450 eV, in the DFT code. The learned potential PET-MAD searched for the face's reconstruction and the film's placing, and DFT relaxed the lowest that it found, with the ceramic's lower half held and the film's outer layers rigid. There is no dipole correction. Each material's crystal and surface energy, and an insulator's band edges, were calculated once beforehand, and aren't among this design's timed runs.", "check_against_measurements": {"summary": "The work of adhesion was compared with published wetting, mostly read at second hand (Harding 1970, Ogino 1973, Li 1992, Gladkikh 2015, and others). Nearly all is of liquid drops, whose works were divided by 0.78, the median ratio of the liquids' measured tensions to the calculated surface energies. On 46 pairs, changes were 0.73 J/m² off, against 0.84 for predicting none, but changes of substrate alone were no better than predicting none, and Fe, Co and Ni on silica came out about 1 J/m² too low. So the least change is supported only for a change of metal. A single contact angle, fitted to all pairs, does better, at 0.60. Pairs that reacted in the laboratory were left out, though some are allowed here, such as Ti on MgO. The angle was not scored, and the height and the barrier are unchecked. Three pairs that were found later, on Y₂O₃ and BaTiO₃, were missed by 0.4 to 0.6 J/m², and leave those figures nearly as they are. Only 16 of the listed crystals were compared, so the rest are unchecked, as are films of Sb, Bi and compounds.", "properties": {"work of adhesion": {"bar": "missed, with an error in a change of 0.73 J/m² where at most 0.45 was allowed, and 73% of signs right where 80% were needed", "least_change_taken_as_resolved": "0.8 J/m²"}}, "failed": {"a work of adhesion's change between two substrates": "an error in a change of 0.68 J/m², against a bar of 0.45 and 0.60 for predicting no change"}}, "warnings": ["A barrier below about 1 eV may be no barrier at all, since r²SCAN's Fermi level stops near its own conduction edge, which lies up to 0.8 eV below HSE06's.", "The pair was screened for reactions by a potential with no spin, which can miss this metal's.", "There is no Hubbard U, and no spin unless the metal is a magnet, so electrons that pass to the oxide's cations are poorly described."], "work_of_adhesion_J_per_m2": 1.09, "work_to_part_J_per_m2": 1.09, "work_to_part_before_sides_relax_J_per_m2": 1.92, "work_to_part_by_PET_MAD_J_per_m2": 0.71, "given_back_as_sides_relax_J_per_m2": {"film": 0.1, "ceramic": 0.73}, "contact_angle_degrees": 124, "metal_surface_energy_J_per_m2": 2.47, "ceramic_surface_energy_mean_of_both_faces_J_per_m2": 1.1, "first_layer_above_highest_ceramic_atom_angstrom": 1.6, "first_layer_to_nearest_ceramic_atom": {"Ni–O": {"least_angstrom": 1.91, "mean_angstrom": 2.44, "film_atoms": 17, "film_atoms_near_the_least": 8, "near_means_within_angstrom": 0.35}, "Ni–Mg": {"least_angstrom": 2.74, "mean_angstrom": 3.39, "film_atoms": 17, "film_atoms_near_the_least": 4, "near_means_within_angstrom": 0.35}, "Ni–W": {"least_angstrom": 2.51, "mean_angstrom": 3.35, "film_atoms": 17, "film_atoms_near_the_least": 4, "near_means_within_angstrom": 0.35}}, "in_the_top_angstrom_of_a_cell_of_the_bare_face": "5 O and 1 Mg", "area_angstrom2": 89.1, "film_principal_strains": [0.0409, -0.032], "angle_as_laid_between_film_shortest_in_plane_bond_and_face_shortest_repeat_degrees": 17.9, "k_mesh": [4, 2, 1], "electron_barrier_with_HSE06_edges_eV": 0.96, "ceramic_HSE06_gap_on_its_mesh_eV": 4.88, "barrier_range_over_the_middle_atoms_eV": 0.87, "barrier_definition": "The bulk's HSE06 conduction edge, lined up on the electrostatic potential at the slab's middle atoms, less the slab's r²SCAN+rVV10 Fermi level. The range is the span of those atoms' line-ups. That span is between single sites of a thin, relaxed slab, and isn't the mean's error. In 173 test designs the innermost atoms alone moved the mean by at most about 0.25 eV.", "bulk_HSE06_and_r2SCAN_edges_seconds_on_16_CPUs": 31, "crystals": ["MgWO₄ is indexed in P2/c, with a = 4.668 Å, b = 5.663 Å, c = 4.911 Å, β = 90.5°, as DFT relaxed it. It started from the Crystallography Open Database's entry 9013903, which PET-MAD relaxed first."], "structure_relaxed_by_PET_MAD": {"cell_angstrom": [[6.748, 0.0, 0.0], [-0.344, 13.208, 0.0], [0.0, 0.0, 26.632]], "elements": ["O", "O", "O", "O", "O", "O", "Mg", "Mg", "W", "W", "O", "O", "O", "O", "W", "W", "Mg", "Mg", "O", "O", "O", "O", "O", "O", "O", "O", "O", "O", "O", "O", "Mg", "Mg", "W", "W", "O", "O", "O", "O", "W", "W", "Mg", "Mg", "O", "O", "O", "O", "O", "O", "O", "O", "O", "O", "O", "O", "Mg", "Mg", "W", "W", "O", "O", "O", "O", "W", "W", "Mg", "Mg", "O", "O", "O", "O", "O", "O", "Ni", "Ni", "Ni", "Ni", "Ni", "Ni", "Ni", "Ni", "Ni", "Ni", "Ni", "Ni", "Ni", "Ni", "Ni", "Ni", "Ni", "Ni", "Ni", "Ni", "Ni", "Ni", "Ni", "Ni", "Ni", "Ni", "Ni", "Ni", "Ni", "Ni", "Ni", "Ni", "Ni", "Ni", "Ni", "Ni", "Ni", "Ni", "Ni", "Ni", "Ni", "Ni", "Ni", "Ni", "Ni", "Ni", "Ni", "Ni", "Ni", "Ni", "Ni", "Ni", "Ni", "Ni", "Ni", "Ni", "Ni", "Ni", "Ni", "Ni", "Ni", "Ni", "Ni", "Ni", "Ni", "Ni", "Ni", "Ni"], "positions_angstrom": [[2.415, 5.964, 5.558], [5.617, 12.568, 5.558], [4.972, 5.843, 5.5], [1.426, 12.447, 5.5], [4.18, 1.388, 5.835], [0.634, 7.992, 5.835], [2.248, 1.281, 6.33], [5.45, 7.885, 6.33], [3.934, 4.795, 6.505], [0.388, 11.399, 6.505], [0.258, 1.796, 6.384], [3.46, 8.4, 6.384], [2.578, 3.505, 6.311], [5.78, 10.109, 6.311], [5.547, 0.702, 6.677], [2.001, 7.306, 6.677], [0.606, 3.83, 6.902], [3.808, 10.434, 6.902], [5.28, 3.82, 7.237], [1.734, 10.424, 7.237], [0.734, 5.784, 7.54], [3.936, 12.388, 7.54], [3.489, 5.909, 7.842], [-0.057, 12.513, 7.842], [2.526, 1.098, 8.379], [5.728, 7.702, 8.379], [5.215, 1.204, 8.526], [1.669, 7.808, 8.526], [0.784, 3.157, 8.833], [3.986, 9.761, 8.833], [5.518, 3.1, 9.286], [1.972, 9.704, 9.286], [0.371, 6.345, 9.321], [3.573, 12.949, 9.321], [3.503, 3.527, 9.45], [-0.043, 10.131, 9.45], [5.759, 5.211, 9.581], [2.213, 11.815, 9.581], [2.154, 2.387, 9.704], [5.357, 8.993, 9.708], [3.738, 5.588, 9.832], [0.189, 12.201, 9.817], [1.702, 5.574, 10.255], [4.907, 12.181, 10.24], [0.723, 0.917, 10.443], [3.965, 7.503, 10.498], [3.448, 1.036, 10.648], [-0.084, 7.641, 10.649], [5.728, 2.865, 11.378], [2.255, 9.49, 11.341], [1.707, 2.924, 11.475], [4.916, 9.556, 11.461], [3.923, 4.888, 11.9], [0.34, 11.577, 11.863], [1.87, 4.838, 12.216], [5.049, 11.464, 12.194], [0.272, 1.465, 12.165], [3.494, 8.102, 12.196], [-0.122, 5.246, 12.584], [3.084, 11.863, 12.526], [5.648, 0.358, 12.564], [2.151, 6.946, 12.566], [5.219, 4.064, 12.842], [1.642, 10.693, 12.737], [3.605, 0.754, 12.624], [0.09, 7.36, 12.628], [1.622, 0.703, 13.116], [4.878, 7.458, 13.183], [3.998, 2.606, 13.52], [0.526, 9.232, 13.266], [0.053, 2.765, 13.586], [3.264, 9.45, 13.611], [3.574, 14.79, 15.183], [5.58, 16.357, 15.252], [5.085, 18.645, 15.15], [4.661, 20.93, 15.125], [4.117, 23.322, 15.093], [3.991, 12.436, 15.197], [7.912, 15.641, 15.235], [7.512, 17.95, 15.239], [7.047, 20.211, 15.322], [6.545, 22.553, 15.078], [6.035, 24.878, 15.146], [5.9, 13.949, 15.264], [3.144, 17.128, 14.908], [2.665, 19.418, 15.213], [8.973, 21.775, 15.231], [8.397, 24.181, 15.186], [8.28, 13.282, 14.997], [2.977, 13.465, 17.114], [4.939, 15.008, 17.195], [4.483, 17.333, 17.115], [4.061, 19.67, 17.153], [3.607, 21.999, 17.162], [3.097, 24.321, 17.152], [7.35, 14.243, 17.15], [6.906, 16.581, 17.212], [6.433, 18.898, 17.191], [5.97, 21.247, 17.151], [5.493, 23.553, 17.085], [5.38, 12.665, 17.174], [2.544, 15.798, 17.144], [8.879, 18.109, 17.137], [8.425, 20.467, 17.188], [7.896, 22.793, 17.165], [7.444, 25.141, 17.134], [2.447, 12.134, 19.13], [4.391, 13.688, 19.13], [3.934, 16.018, 19.13], [3.476, 18.349, 19.13], [3.019, 20.68, 19.13], [2.561, 23.011, 19.13], [6.793, 12.911, 19.13], [6.336, 15.242, 19.13], [5.878, 17.572, 19.13], [5.42, 19.903, 19.13], [4.963, 22.234, 19.13], [4.505, 24.565, 19.13], [8.737, 14.465, 19.13], [8.28, 16.795, 19.13], [7.822, 19.126, 19.13], [7.365, 21.457, 19.13], [6.907, 23.788, 19.13], [3.438, 14.724, 21.132], [5.382, 16.277, 21.132], [4.925, 18.608, 21.132], [4.467, 20.939, 21.132], [4.01, 23.27, 21.132], [3.896, 12.393, 21.132], [7.784, 15.5, 21.132], [7.327, 17.831, 21.132], [6.869, 20.162, 21.132], [6.412, 22.493, 21.132], [5.954, 24.824, 21.132], [5.84, 13.947, 21.132], [2.981, 17.054, 21.132], [2.523, 19.385, 21.132], [8.813, 21.716, 21.132], [8.356, 24.047, 21.132], [8.242, 13.17, 21.132]]}, "structure_relaxed_by_DFT": {"cell_angstrom": [[6.748, 0.0, 0.0], [-0.344, 13.208, 0.0], [0.0, 0.0, 26.632]], "elements": ["O", "O", "O", "O", "O", "O", "Mg", "Mg", "W", "W", "O", "O", "O", "O", "W", "W", "Mg", "Mg", "O", "O", "O", "O", "O", "O", "O", "O", "O", "O", "O", "O", "Mg", "Mg", "W", "W", "O", "O", "O", "O", "W", "W", "Mg", "Mg", "O", "O", "O", "O", "O", "O", "O", "O", "O", "O", "O", "O", "Mg", "Mg", "W", "W", "O", "O", "O", "O", "W", "W", "Mg", "Mg", "O", "O", "O", "O", "O", "O", "Ni", "Ni", "Ni", "Ni", "Ni", "Ni", "Ni", "Ni", "Ni", "Ni", "Ni", "Ni", "Ni", "Ni", "Ni", "Ni", "Ni", "Ni", "Ni", "Ni", "Ni", "Ni", "Ni", "Ni", "Ni", "Ni", "Ni", "Ni", "Ni", "Ni", "Ni", "Ni", "Ni", "Ni", "Ni", "Ni", "Ni", "Ni", "Ni", "Ni", "Ni", "Ni", "Ni", "Ni", "Ni", "Ni", "Ni", "Ni", "Ni", "Ni", "Ni", "Ni", "Ni", "Ni", "Ni", "Ni", "Ni", "Ni", "Ni", "Ni", "Ni", "Ni", "Ni", "Ni", "Ni", "Ni", "Ni", "Ni"], "positions_angstrom": [[2.415, 5.964, 5.558], [5.617, 12.568, 5.558], [4.972, 5.843, 5.5], [1.426, 12.447, 5.5], [4.18, 1.388, 5.835], [0.634, 7.992, 5.835], [2.248, 1.281, 6.33], [5.45, 7.885, 6.33], [3.934, 4.795, 6.505], [0.388, 11.399, 6.505], [0.258, 1.796, 6.384], [3.46, 8.4, 6.384], [2.578, 3.505, 6.311], [5.78, 10.109, 6.311], [5.547, 0.702, 6.677], [2.001, 7.306, 6.677], [0.606, 3.83, 6.902], [3.808, 10.434, 6.902], [5.28, 3.82, 7.237], [1.734, 10.424, 7.237], [0.734, 5.784, 7.54], [3.936, 12.388, 7.54], [3.489, 5.909, 7.842], [-0.057, 12.513, 7.842], [2.526, 1.098, 8.379], [5.728, 7.702, 8.379], [5.215, 1.204, 8.526], [1.669, 7.808, 8.526], [0.784, 3.157, 8.833], [3.986, 9.761, 8.833], [5.518, 3.1, 9.286], [1.972, 9.704, 9.286], [0.371, 6.345, 9.321], [3.573, 12.949, 9.321], [3.503, 3.527, 9.45], [-0.043, 10.131, 9.45], [5.759, 5.211, 9.581], [2.213, 11.815, 9.581], [2.149, 2.386, 9.709], [5.352, 8.994, 9.716], [3.74, 5.598, 9.844], [0.193, 12.204, 9.843], [1.705, 5.571, 10.236], [4.91, 12.188, 10.231], [0.752, 0.921, 10.437], [3.984, 7.507, 10.48], [3.468, 1.043, 10.641], [-0.065, 7.642, 10.638], [5.726, 2.844, 11.336], [2.279, 9.478, 11.315], [1.713, 2.938, 11.476], [4.932, 9.558, 11.461], [3.899, 4.899, 11.864], [0.338, 11.585, 11.861], [1.854, 4.86, 12.21], [5.063, 11.462, 12.206], [0.31, 1.471, 12.178], [3.497, 8.1, 12.191], [-0.148, 5.247, 12.546], [3.094, 11.871, 12.489], [5.679, 0.372, 12.567], [2.148, 6.94, 12.545], [5.201, 4.049, 12.772], [1.658, 10.686, 12.718], [3.637, 0.741, 12.619], [0.097, 7.368, 12.624], [1.656, 0.713, 13.126], [4.887, 7.448, 13.153], [4.02, 2.626, 13.487], [0.536, 9.237, 13.219], [0.025, 2.772, 13.552], [3.272, 9.442, 13.582], [3.578, 14.801, 15.204], [5.587, 16.336, 15.254], [5.077, 18.618, 15.177], [4.656, 20.925, 15.14], [4.126, 23.321, 15.103], [3.996, 12.45, 15.222], [7.92, 15.612, 15.26], [7.502, 17.937, 15.25], [7.037, 20.21, 15.338], [6.542, 22.532, 15.083], [6.056, 24.866, 15.201], [5.908, 13.949, 15.263], [3.127, 17.115, 14.976], [2.646, 19.422, 15.22], [8.967, 21.769, 15.238], [8.404, 24.158, 15.192], [8.314, 13.269, 15.044], [3.002, 13.469, 17.138], [4.958, 15.016, 17.216], [4.501, 17.345, 17.152], [4.063, 19.678, 17.18], [3.617, 22.014, 17.171], [3.106, 24.333, 17.181], [7.362, 14.25, 17.18], [6.916, 16.584, 17.233], [6.436, 18.904, 17.222], [5.987, 21.242, 17.173], [5.504, 23.555, 17.126], [5.406, 12.675, 17.194], [2.552, 15.796, 17.18], [8.881, 18.115, 17.147], [8.436, 20.478, 17.206], [7.912, 22.795, 17.184], [7.46, 25.135, 17.167], [2.47, 12.147, 19.171], [4.414, 13.701, 19.171], [3.956, 16.032, 19.171], [3.499, 18.362, 19.171], [3.041, 20.693, 19.171], [2.584, 23.024, 19.171], [6.816, 12.924, 19.171], [6.358, 15.255, 19.171], [5.901, 17.586, 19.171], [5.443, 19.916, 19.171], [4.986, 22.247, 19.171], [4.528, 24.578, 19.171], [8.76, 14.478, 19.171], [8.302, 16.808, 19.171], [7.845, 19.139, 19.171], [7.387, 21.47, 19.171], [6.93, 23.801, 19.171], [3.461, 14.737, 21.172], [5.405, 16.291, 21.172], [4.948, 18.621, 21.172], [4.49, 20.952, 21.172], [4.032, 23.283, 21.172], [3.918, 12.406, 21.172], [7.807, 15.514, 21.172], [7.349, 17.844, 21.172], [6.892, 20.175, 21.172], [6.434, 22.506, 21.172], [5.977, 24.837, 21.172], [5.863, 13.96, 21.172], [3.003, 17.068, 21.172], [2.546, 19.398, 21.172], [8.836, 21.729, 21.172], [8.378, 24.06, 21.172], [8.264, 13.183, 21.172]]}, "run_times": ["search of a film's placings with PET-MAD (140 atoms): 304 s on 16 vCPUs (AMD EPYC).", "r²SCAN+rVV10 relaxation of a slab (140 atoms): 549 s on 60 vCPUs (AMD EPYC).", "r²SCAN+rVV10 relaxation of a slab, 4 runs (68 to 72 atoms): 83 to 942 s each on 16 vCPUs (AMD EPYC, Intel Xeon).", "r²SCAN+rVV10 levels of a slab (140 atoms): 337 s on 60 vCPUs (Intel Xeon)."]}